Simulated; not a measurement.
{"formula": "FeF3", "space_group": "Pm-3m", "property": "relaxed structure and formation energy", "method": {"name": "r²SCAN+U (U = 2.5 eV on Fe)", "program": "dft", "known_error": "On oxides and halides with a U in our tests, it missed measured formation enthalpies by 0.03 eV per atom and volumes by 1% on average. Its competing phases and elements may have used any of our builds. Put on one zero, their energies agreed within 0.13 meV per atom in nine of ten, but about one magnetic run in fifty ended in another state."}, "notes": ["The hull is built from a list of measured and predicted phases of these elements, in the same method. Most of those were relaxed by a learned potential and then loosely by DFT, which in a few left the potential's cell as it was.", "The energies of the metals with a U, and of O₂, F₂ and Cl₂, each have a shift that is fitted to measured formation enthalpies.", "In our tests on fluorides of Cr and Co, the method favoured the metal's higher valence by about 0.2 eV per metal atom, which bears on the energy above the hull.", "The formation energy is relative to Fe's fitted energy and F₂'s fitted energy.", "Its gap is called direct or indirect in the zone of the magnetic cell, which is twice as large as the crystal's primitive cell and folds its bands.", "In our tests on five chlorides and bromides, the gap in r²SCAN with a U was up to 1.5 eV too narrow. We have tested no fluoride, whose gap may be several eV too narrow.", "r²SCAN+U can choose the wrong magnetic order, or give one to a crystal that really has none."], "structure": {"cell": {"a": 3.855}, "sites": [["Fe", "1a", 0, 0, 0], ["F", "3d", 0.5, 0, 0]], "relaxed_in": "r²SCAN+U (U = 2.5 eV on Fe)", "before_relaxation": {"source": "a calculated one from the Materials Project", "space_group": "P321", "cell": {"a": 5.233, "c": 6.985}, "sites": [["Fe", "1a", 0, 0, 0], ["Fe", "2d", "1/3", "2/3", 0.3399], ["F", "3f", 0.6096, 0, 0.5], ["F", "6g", 0.0857, 0.3304, 0.1739]]}}, "values": {"formation_energy_eV_per_atom": -2.629, "energy_above_hull_meV_per_atom": 9, "band_gap_eV": 4.29, "gap_is_direct": true, "least_direct_gap_eV": 4.29, "density_g_per_cm3": 3.27, "volume_Å3_per_atom": 14.32, "magnetic_order": "antiferromagnetic", "kind_of_order_is_decided_in_this_method": true, "net_moment_μB_per_formula_unit": 0.0, "dimensions_of_bonding": 3, "is_polar": false, "nearest_neighbours_Å": {"Fe–F": 1.93}, "neighbours": {"Fe": "6 F at 1.93 Å [FeF₆ octahedron]", "F": "2 Fe at 1.93 Å (180° apart)"}, "shortest_distances_of_other_pairs_Å": {"Fe–Fe": 3.85}, "lowest_mixture_of_other_formulas": [{"formula": "Fe2F7", "space_group": "P2_1", "share_of_atoms": 0.75, "formation_energy_eV_per_atom": -2.305, "structure_is_by_analogy": true}, {"formula": "FeF2", "space_group": "P4_2/mnm", "share_of_atoms": 0.25, "formation_energy_eV_per_atom": -2.537, "structure_is_from": "the Materials Project"}], "energy_above_that_mixture_meV_per_atom": -266}, "measured": ["Measured on FeF3 (hexagonal): density 3.52 g/cm³.", "Measured on FeF3 (D0_12, R-3c): density 3.52 g/cm³.", "Measured on FeF3 (R-3c): density 3.52 g/cm³ (293 K).", "Measured on FeF3 (R-3c): formation enthalpy -1039 kJ/mol.", "Measured on FeF3 (R-3c): formation enthalpy -1042 kJ/mol, or -2.7 eV/atom (298 K).", "Measured on FeF3 (R-3c): formation enthalpy -1042 kJ/mol (298 K).", "Measured on FeF3 (R-3c): volume 12.98 Å³/atom (diffraction)."], "notes_on_the_results": {"notes": ["DFT reaches this structure both by itself and after a learned potential has taken the relaxation's first steps. No distortion of lower symmetry was looked for, except any that an order of spins or orbitals brings, so the crystal may be unstable against one.", "The crystal's relaxation began in space group P321 with 12 atoms in the primitive cell, and ended within 0.03 Å of the higher symmetry of space group Pm-3m.", "Through its 6 F, Fe shares corners with 6 Fe (Fe–F–Fe 180°).", "The crystal lies 9 meV per atom above another structure of this formula, a measured one (COD 1000476) in space group R-3c. That structure has a formation energy of −2.638 eV per atom and 12.6 Å³ per atom, and is listed with 8 atoms in its primitive cell. On its own mesh of k-points, that structure's gap is 4.1 eV in r²SCAN+U (a full calculation may find another magnetic order, and a gap that differs by about 1 eV).", "Occupations of the d shells' natural orbitals, out of 1 for each spin, with U = 2.5 eV on Fe: Fe, majority 0.99 × 5 and minority 0.20 × 2, 0.08 × 3."]}, "run_times": {"relaxation_and_ground_state": ["r²SCAN+U single point, 8 runs (spin-polarised): from 7 s (8 atoms, 7×7×7 k-mesh) to 20 s (12 atoms, 72 k-points) on 4 vCPUs (AMD EPYC), summing to 2.0 min.", "r²SCAN+U single point, 2 runs (24 atoms, 36 k-points, spin-polarised, light settings): 8 to 11 s each on 16 vCPUs (AMD EPYC).", "r²SCAN+U relaxation, 4 runs (spin-polarised): from 14 s (12 atoms, 288 k-points, 2 steps) to 20 s (24 atoms, 36 k-points, 7 steps) on 16 vCPUs (AMD EPYC), summing to 65 s.", "r²SCAN+U relaxation (12 atoms, 36 k-points, spin-polarised, 7 steps): 16 s on 4 vCPUs (AMD EPYC).", "r²SCAN+U single point (12 atoms, 72 k-points, light settings): 16 s on 4 vCPUs (AMD EPYC).", "r²SCAN+U single point with band energies, 2 runs (8 atoms, 7×7×7 k-mesh, spin-polarised): 7 s (bands at 22 k-points) and 12 s (bands at 33 k-points) on 4 vCPUs (AMD EPYC).", "Together these used 34 vCPU-minutes."]}}